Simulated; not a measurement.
{"formula": "AgCu2MnS4", "space_group": "I-42m", "property": "optical response and colour of a metal", "method": {"name": "r²SCAN", "program": "dft", "known_error": "In our tests on 21 metals, its reflectance near 633 nm missed the measured one by 4 percentage points in the median, but by 19 to 28 in copper, TiN and AuAl₂, and in an earlier test by 38 in VN."}, "notes": ["The spectrum is that of independent particles, without local fields or spin–orbit coupling. The free electrons' damping isn't calculated, but taken as 0.1 eV. The transitions between bands are smeared by 0.1 eV, and their lifetimes, which would smooth peaks and dips, are left out.", "A reflectance is a flat surface's at normal incidence, and the colour is that of its mirror reflection in daylight. They and ε are means over polarisations. The film is free-standing and has that mean ε, and the sunlight is AM1.5G. The sphere is far smaller than the wavelength, and a value for a range is a mean over photon energy. The dip is the lowest clear local minimum from 390 to 750 nm, and its place is only rough.", "r²SCAN puts the filled d bands of Cu too high, so any transitions from them begin too low, in a true metal by some tenths of an eV. These are the figures of the magnetic order that is given, and can change much with that order. The plasma energy and colour can be far off if the moments are false.", "The lowest plasmon is taken as the first energy at which ε₁ rises through zero with an ε₂ under 2, or under 5 if that zero is sharp. The strongest peak of energy loss can lie far higher.", "The remaining notes are on the crystal's structure and ground state.", "Without a U, r²SCAN can turn an insulating sulfide or selenide with moments into a metal, as r²SCAN did GaV₄S₈ in our tests, though most such metals had no gap in HSE06 either.", "r²SCAN can give a metal moments that are too large, or that the real one lacks, and can choose the wrong order."], "values": {"unscreened_plasma_energy_of_free_electrons_eV": 2.69, "least_unscreened_plasma_energy_over_polarisations_eV": 2.6, "polarisation_of_plasmon_and_onset": "none, as they are those of the mean ε", "lowest_plasmon_eV": 1.75, "interband_onset_eV": null, "width_of_clear_window_above_plasmon_eV": 0.0, "reflectance_percent": {"450 nm": 29, "550 nm": 25, "633 nm": 12, "650 nm": 10}, "permittivity_at_633_nm": {"ε1": 3.1, "ε2": 1.9}, "dip_in_reflectance": {"wavelength_nm": 670, "reflectance_percent": 8}, "interband_ε2": {"0.5 eV": 48, "0.75 eV": 21, "1 eV": 9.9, "1.25 eV": 5.3, "1.5 eV": 2.8, "2 eV": 2.0, "3 eV": 6.8, "5 eV": 2.7}, "colour_CIELAB": {"L*": 54, "a*": -10, "b*": -11, "C*": 15}, "sunlight_absorbed_by_an_opaque_piece_percent": 55, "daylight_through_a_10_nm_film_percent": 63, "width_of_hyperbolic_range_eV": 0.0, "absorption_of_a_small_sphere_in_water_um2_per_um3": {"400 to 700 nm": 16, "700 to 1350 nm": 25}, "mean_interband_ε2_from_800_to_2500_nm": 15}, "structure": {"cell": {"a": 5.406, "c": 10.382}, "sites": [["Ag", "2a", 0, 0, 0], ["Cu", "4d", 0, 0.5, 0.25], ["Mn", "2b", 0, 0, 0.5], ["S", "8i", 0.2276, 0.2276, 0.3658]], "relaxed_in": "r²SCAN", "starting_structure": "a calculated one from the Alexandria database"}, "ground_state": {"method": "r²SCAN", "program": "dft", "energy_above_hull_meV_per_atom": 66, "magnetic_order": "ferrimagnetic"}, "notes_on_the_results": {"notes": ["The free electrons' plasma energy is 2.69 eV (2.6 across c and 2.9 along c). With the transitions between bands, the lowest plasmon lies at 1.75 eV, where the mean ε₁ rises through zero and ε₂, with the free electrons' part, is 1.6. By axis, the lowest plasmons are: 1.76 eV across c and 1.72 eV along c.", "Up to 8 eV, the mean ε₂ of the transitions between bands has local peaks of 7.2 at 2.9 eV and 6.1 at 6.2 eV. It is already over 1 at 0.3 eV, the lowest energy that is looked at, so no onset is given. It is over 1 at the plasmon, so no clear window, in which it would stay under 1, opens there.", "Between 0.5 and 5 eV, a small sphere of it in water absorbs with its most prominent peak at 1.55 eV, where its cross-section for each volume is 63 μm² per μm³ and ε is −3.0 + 2.0i for the polarisation that absorbs most. The sphere's plasmon needs ε₁ near −3.5 and a small ε₂.", "From 3.30 eV to 3.90 eV, ε₁ is negative for one polarisation and positive for another. But to count as hyperbolic it has to be larger in size than ε₂ in both, and no such range is 0.05 eV wide. Within that stretch it comes nearest at 3.82 eV, where ε is 1.1 + 3.3i across c and −0.77 + 2.3i along c."]}, "run_times": {"this_property": ["r²SCAN single point with independent-particle optics (8 atoms, 600 k-points, 50 empty bands, spin-polarised): 19 min on 4 vCPUs (AMD EPYC)."]}}